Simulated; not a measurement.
{"material": "amorphous SiO₂/largely crystalline HfO₂ with an oxide layer of 75% Sn and 25% C", "family": "dipole layers between amorphous silica and largely crystalline hafnia", "design": {"dopant": "C", "codopant": "Sn", "share": 75}, "added_cations_1e14_per_cm2": {"C": 1.81, "Sn": 5.44}, "method": "Learned potentials made this structure. NEP89 quenched the two films, and PET-MAD relaxed them, and then, with every mass set to 25 u, melted the middle of the stack at 5000 K, held it at 3200 K for 4.5 ps, cooled it to 1400 K in 9 ps and then to 100 K, and relaxed it. r²SCAN at 500 eV (PAW, Γ point, dipole correction) then relaxed it for up to 12 steps, towards 0.12 eV/Å. Atoms tagged 0 stayed where the potentials put them, and those tagged 2 moved as one body. The undoped stacks' and crystalline oxides' values were calculated beforehand in the DFT code, with the same PAW files. A threshold shift is the vacuum step of a blank, which is the same stack with a layer of HfO₂, less this stack's. In trials with C alone, no chain of bonds joined the silica to the hafnia in 12 of 16 cells. The shift of such a cell is that of two separate faces with the oxide between them, and not of a bonded gate stack. About half of the carbon was free CO₂.", "check_against_measurements": "This method missed its check: for six elements, differences between mean shifts were 0.32 V off, where 0.25 was allowed and predicting no change gives 0.44. That supports a large change's direction, and not its size. The other quantities are unchecked. No measured shift was compared for C. No measured shift was compared for Sn.", "limits": "There is no silicon channel, gate metal or fixed charge, and the layer was put at the interface by hand. The potentials have no explicit long-range electrostatics. PET-MAD's energies favour large dipoles more than r²SCAN's do, so it probably exaggerates differences between layers. The slab's free faces can set its gap. The melt's height is fixed by an assumed volume for each oxide, which the added thickness mostly repeats.", "note": "This is one small glass. Its step scatters from glass to glass by 0.6 to 1.2 V, depending on the layer, so only the mean of many is a prediction. A state's shares are as the DFT code divides it among the atoms, and another division would give other shares.", "zero_of_the_shifts": "The blank only adds HfO₂ to HfO₂, which should shift nothing, yet its vacuum step lies 0.26 ± 0.05 V from that of the stack with no layer, for an unknown cause. So the zero of these shifts is unsure by about that much, and those from the blank were mostly more negative than the measured ones. This layer's mean shift is negative from the blank and positive from the stack with no layer, so the calculation doesn't show which way it moves a threshold.", "threshold_shift_of_all_cells_V": {"mean": -0.036, "standard_error": 0.083, "cells": 109, "mean_from_the_stack_with_no_layer": 0.243}, "left_out_of_the_mean_because": "the gap was under 0.2 eV", "r2SCAN": {"vacuum_step_hafnia_less_silica_eV": -0.778, "slab_gap_eV": 0.01, "highest_filled_state_shares": {"O": 0.59, "Si": 0.01, "Hf": 0.01, "Sn": 0.38, "C": 0.0}, "lowest_empty_state_shares": {"O": 0.95, "Si": 0.0, "Hf": 0.03, "Sn": 0.01, "C": 0.0}, "threshold_shift_V": -1.607, "largest_force_left_eV_per_angstrom": 0.097, "dopants": {"C": {"effective_coordination_number": 2.0, "oxygen_bond_angstrom": 1.161, "share_of_its_oxygens_on_Si": 0.0, "share_of_its_oxygens_on_Hf": 0.0}, "Sn": {"effective_coordination_number": 4.35, "oxygen_bond_angstrom": 2.037, "share_of_its_oxygens_on_Si": 0.62, "share_of_its_oxygens_on_Hf": 0.38}}, "Si_O_Si_bridges": 39, "oxygens_on_one_Si": 18, "O_O_bonds": 0}, "structure_from_the_learned_potentials": {"cell_angstrom": [10.5, 10.5, 30.0], "elements": "O Si Si Si O O O Si O O O Si Si O Si O Si Si Si O Si O O Si O O O Si Si O O O O O Si O O Si O O Si O O O O Si O O Si O O O O Si O Si O O O Si Si O O Si O O O O O O O O Hf O O Hf O O O O Hf O O Hf Hf O Hf O O O Hf O Hf O O O O O Hf O Hf O O O Hf O O Hf O O Hf Hf O O Hf O O O O Hf Hf O O O O Hf O Hf O O Hf O O O Hf O O O Hf O Hf O O Hf O O Sn O Sn O Sn O O O O O O O Sn C O O O Sn C Sn O O", "tags": "111000111110010001101110010110011100010110000011001010110000011100100001212122111212211222111112212121112212111121222211221111222212112222221121111111111111111111111111", "positions_angstrom": [[3.296, 4.336, 12.611], [4.16, 5.032, 11.42], [6.409, 7.402, 9.354], [1.159, 3.825, 6.161], [6.919, 7.622, 6.177], [6.469, 1.469, 6.398], [10.015, 4.098, 10.065], [8.803, 3.519, 11.015], [9.96, 10.241, 12.551], [7.678, 0.473, 11.382], [5.714, 4.31, 14.686], [8.874, 3.632, 6.486], [10.361, 4.846, 8.662], [7.074, 6.138, 16.063], [3.841, 4.795, 5.965], [1.033, 4.197, 7.748], [7.846, 0.888, 7.075], [7.102, 1.218, 10.04], [4.676, 9.906, 10.094], [4.77, 3.497, 5.566], [7.126, 5.864, 11.981], [9.859, 0.909, 10.156], [1.475, 10.184, 10.812], [8.081, 8.376, 7.06], [1.217, 0.791, 8.398], [8.256, 4.717, 11.93], [1.856, 8.238, 7.578], [6.517, 4.62, 16.078], [0.512, 10.469, 9.566], [8.982, 2.022, 6.78], [10.392, 9.069, 9.03], [3.916, 6.754, 14.201], [5.539, 8.553, 10.037], [7.496, 6.892, 13.175], [2.26, 1.358, 7.295], [3.602, 4.779, 7.564], [3.718, 9.927, 8.788], [9.234, 0.859, 11.659], [2.317, 4.683, 5.372], [7.559, 2.79, 10.209], [1.022, 0.518, 17.468], [7.567, 8.204, 8.62], [1.594, 2.268, 6.146], [10.159, 4.002, 5.535], [4.715, 6.122, 5.643], [6.066, 3.047, 6.449], [3.624, 6.562, 11.154], [5.522, 0.813, 10.048], [0.318, 7.854, 8.054], [0.245, 6.421, 8.828], [3.949, 9.726, 11.522], [8.157, 9.908, 6.519], [4.297, 6.875, 18.926], [4.162, 3.597, 8.506], [9.372, 2.421, 12.084], [3.671, 8.062, 15.268], [7.372, 3.883, 5.925], [3.384, 2.216, 8.107], [7.768, 0.681, 8.661], [3.17, 9.232, 7.412], [5.41, 7.195, 6.653], [4.086, 4.106, 10.057], [7.109, 6.527, 10.49], [1.078, 9.985, 12.401], [5.585, 6.609, 8.168], [2.811, 0.039, 6.518], [0.552, 2.064, 17.056], [9.612, 7.793, 6.933], [8.996, 4.578, 7.809], [4.389, 8.449, 6.721], [5.712, 3.369, 8.021], [7.798, 3.612, 16.161], [4.192, 10.417, 24.199], [10.415, 9.98, 16.948], [5.664, 10.418, 22.814], [2.734, 10.303, 20.433], [2.899, 8.674, 24.571], [8.184, 6.916, 22.62], [4.159, 8.521, 20.968], [4.738, 1.779, 17.375], [3.441, 3.065, 20.557], [8.187, 3.417, 22.621], [3.674, 9.464, 18.772], [4.192, 3.417, 24.202], [6.776, 5.17, 23.105], [3.347, 2.666, 14.977], [0.628, 4.661, 19.376], [5.659, 6.918, 22.812], [0.093, 1.667, 24.622], [0.092, 8.668, 24.624], [1.111, 6.234, 16.675], [1.639, 5.186, 21.014], [8.315, 3.627, 20.564], [1.969, 1.697, 21.062], [1.498, 6.426, 18.663], [2.938, 10.418, 22.613], [5.34, 8.666, 24.627], [3.705, 9.204, 14.076], [9.444, 3.417, 24.202], [1.443, 8.437, 12.703], [1.525, 5.172, 23.1], [10.382, 4.692, 17.44], [5.14, 3.289, 19.507], [6.201, 10.093, 18.364], [1.529, 1.669, 23.099], [0.408, 6.92, 22.809], [6.954, 5.175, 20.925], [6.779, 1.667, 23.107], [10.129, 6.73, 15.434], [6.807, 6.893, 18.992], [6.239, 1.676, 19.111], [8.227, 7.13, 20.36], [5.664, 3.418, 22.815], [8.992, 8.44, 19.079], [1.528, 8.67, 23.097], [0.413, 10.419, 22.808], [0.09, 5.169, 24.624], [5.337, 5.169, 24.628], [0.576, 4.194, 14.036], [5.54, 5.244, 19.203], [9.442, 6.918, 24.201], [8.19, 10.411, 22.621], [1.778, 0.63, 13.27], [1.649, 8.577, 20.962], [6.096, 0.556, 15.033], [5.453, 8.473, 19.506], [2.936, 3.42, 22.618], [9.446, 10.415, 24.201], [8.15, 5.17, 24.575], [8.153, 1.67, 24.576], [8.576, 9.665, 17.608], [2.896, 5.174, 24.571], [6.89, 8.548, 20.983], [4.074, 5.138, 20.652], [6.777, 8.668, 23.105], [2.932, 6.927, 22.615], [0.411, 3.42, 22.809], [2.9, 1.67, 24.57], [4.189, 6.92, 24.2], [5.34, 1.667, 24.627], [2.868, 6.907, 20.431], [5.39, 4.635, 17.248], [8.15, 8.667, 24.578], [9.127, 2.963, 17.505], [1.375, 0.285, 18.995], [2.53, 4.812, 16.129], [3.349, 8.028, 12.45], [4.794, 8.629, 16.286], [2.83, 2.756, 16.92], [2.402, 3.448, 18.771], [3.704, 1.136, 13.37], [5.663, 5.156, 12.025], [8.271, 1.175, 14.531], [9.918, 2.995, 19.495], [0.44, 5.762, 12.338], [2.313, 7.711, 16.027], [8.202, 1.149, 17.884], [7.468, 3.504, 18.751], [8.285, 7.182, 15.009], [7.177, 0.862, 14.795], [4.39, 1.153, 20.236], [2.498, 0.611, 16.639], [7.169, 1.873, 20.865], [3.797, 4.623, 14.524], [0.5, 4.976, 13.182], [4.378, 10.341, 17.193], [7.985, 8.893, 15.895], [9.454, 5.442, 20.259]]}, "structure_after_r2SCAN": {"cell_angstrom": [10.5, 10.5, 30.0], "elements": "O Si Si Si O O O Si O O O Si Si O Si O Si Si Si O Si O O Si O O O Si Si O O O O O Si O O Si O O Si O O O O Si O O Si O O O O Si O Si O O O Si Si O O Si O O O O O O O O Hf O O Hf O O O O Hf O O Hf Hf O Hf O O O Hf O Hf O O O O O Hf O Hf O O O Hf O O Hf O O Hf Hf O O Hf O O O O Hf Hf O O O O Hf O Hf O O Hf O O O Hf O O O Hf O Hf O O Hf O O Sn O Sn O Sn O O O O O O O Sn C O O O Sn C Sn O O", "tags": "111000111110010001101110010110011100010110000011001010110000011100100001212122111212211222111112212121112212111121222211221111222212112222221121111111111111111111111111", "positions_angstrom": [[3.38, 4.12, 12.604], [4.195, 4.899, 11.434], [6.418, 7.382, 9.346], [1.159, 3.825, 6.161], [6.919, 7.622, 6.177], [6.469, 1.469, 6.398], [10.031, 4.061, 10.053], [8.828, 3.472, 11.007], [9.973, 10.156, 12.496], [7.694, 0.424, 11.374], [5.835, 3.942, 14.574], [8.874, 3.632, 6.486], [10.361, 4.846, 8.662], [7.291, 5.73, 15.926], [3.841, 4.795, 5.965], [1.033, 4.197, 7.748], [7.846, 0.888, 7.075], [7.1, 1.187, 10.048], [4.668, 9.865, 10.1], [4.77, 3.497, 5.566], [7.152, 5.81, 11.946], [9.879, 0.897, 10.156], [1.501, 10.149, 10.786], [8.081, 8.376, 7.06], [1.217, 0.791, 8.398], [8.296, 4.682, 11.915], [1.856, 8.238, 7.578], [6.679, 4.238, 15.948], [0.521, 10.461, 9.553], [8.982, 2.022, 6.78], [10.392, 9.069, 9.03], [3.976, 6.478, 14.145], [5.518, 8.503, 10.05], [7.53, 6.84, 13.138], [2.26, 1.358, 7.295], [3.602, 4.779, 7.564], [3.718, 9.927, 8.788], [9.247, 0.812, 11.649], [2.317, 4.683, 5.372], [7.558, 2.754, 10.234], [1.196, 0.09, 17.316], [7.567, 8.204, 8.62], [1.594, 2.268, 6.146], [10.159, 4.002, 5.535], [4.715, 6.122, 5.643], [6.066, 3.047, 6.449], [3.59, 6.4, 11.138], [5.522, 0.762, 10.086], [0.318, 7.854, 8.054], [0.245, 6.421, 8.828], [3.951, 9.629, 11.556], [8.157, 9.908, 6.519], [4.454, 6.463, 18.824], [4.162, 3.597, 8.506], [9.383, 2.372, 12.091], [3.757, 7.729, 15.237], [7.372, 3.883, 5.925], [3.384, 2.216, 8.107], [7.768, 0.681, 8.661], [3.17, 9.232, 7.412], [5.41, 7.195, 6.653], [4.107, 4.024, 10.062], [7.109, 6.485, 10.467], [1.071, 9.853, 12.337], [5.585, 6.609, 8.168], [2.811, 0.039, 6.518], [0.785, 1.67, 16.929], [9.612, 7.793, 6.933], [8.996, 4.578, 7.809], [4.389, 8.449, 6.721], [5.712, 3.369, 8.021], [7.914, 3.18, 16.045], [4.344, 9.997, 24.106], [10.508, 9.609, 16.902], [5.816, 9.998, 22.721], [2.919, 9.971, 20.337], [3.051, 8.254, 24.478], [8.336, 6.496, 22.526], [4.323, 8.099, 20.885], [4.768, 1.4, 17.323], [3.588, 2.717, 20.469], [8.339, 2.997, 22.527], [3.822, 9.054, 18.697], [4.344, 2.997, 24.108], [6.928, 4.75, 23.012], [3.443, 2.331, 14.9], [0.759, 4.261, 19.282], [5.811, 6.498, 22.718], [0.245, 1.247, 24.529], [0.244, 8.248, 24.531], [1.215, 5.878, 16.611], [1.832, 4.717, 20.905], [8.471, 3.224, 20.479], [2.107, 1.307, 20.953], [1.633, 6.031, 18.595], [3.09, 9.998, 22.52], [5.492, 8.246, 24.534], [3.714, 8.937, 14.075], [9.596, 2.997, 24.109], [1.43, 8.294, 12.589], [1.677, 4.752, 23.006], [10.523, 4.295, 17.334], [5.28, 2.906, 19.404], [6.353, 9.701, 18.265], [1.681, 1.249, 23.005], [0.56, 6.5, 22.716], [7.12, 4.774, 20.827], [6.931, 1.247, 23.014], [10.256, 6.429, 15.36], [6.985, 6.498, 18.875], [6.379, 1.308, 19.022], [8.371, 6.703, 20.292], [5.816, 2.998, 22.721], [9.141, 8.073, 19.07], [1.68, 8.25, 23.004], [0.565, 9.999, 22.715], [0.242, 4.749, 24.531], [5.489, 4.749, 24.534], [0.694, 3.852, 14.021], [5.731, 4.844, 19.086], [9.594, 6.498, 24.108], [8.342, 9.991, 22.528], [1.787, 0.428, 13.292], [1.894, 8.174, 20.841], [6.216, 0.292, 15.043], [5.616, 8.056, 19.376], [3.088, 3.0, 22.524], [9.598, 9.995, 24.107], [8.302, 4.75, 24.482], [8.305, 1.25, 24.483], [8.675, 9.303, 17.603], [3.048, 4.754, 24.477], [6.989, 8.126, 20.89], [4.276, 4.746, 20.58], [6.929, 8.248, 23.011], [3.084, 6.507, 22.522], [0.563, 3.0, 22.716], [3.052, 1.25, 24.477], [4.341, 6.5, 24.106], [5.492, 1.247, 24.534], [3.035, 6.423, 20.311], [5.564, 4.281, 17.128], [8.302, 8.247, 24.484], [9.247, 2.591, 17.403], [1.6, -0.064, 18.85], [2.642, 4.458, 16.065], [3.329, 7.854, 12.399], [4.945, 8.273, 16.187], [2.877, 2.354, 16.843], [2.536, 3.077, 18.695], [3.714, 0.688, 13.538], [5.692, 5.101, 12.022], [8.418, 0.79, 14.507], [10.058, 2.6, 19.384], [0.649, 5.475, 12.361], [2.424, 7.384, 16.028], [8.326, 0.794, 17.814], [7.623, 3.156, 18.654], [8.416, 6.911, 14.934], [7.327, 0.537, 14.78], [4.542, 0.771, 20.163], [2.64, 0.109, 16.438], [7.317, 1.473, 20.753], [3.934, 4.334, 14.493], [0.663, 4.658, 13.183], [4.51, 9.958, 17.12], [8.075, 8.566, 15.889], [9.617, 5.05, 20.187]]}, "run_times": ["melt and quench of 2 cells with the learned potential PET-MAD, 64 runs (168 atoms): 2,251 to 5,944 s each on 4 vCPUs (AMD EPYC, Intel Xeon).", "r²SCAN relaxation, 119 runs (168 atoms): 182 to 920 s each on 16 vCPUs (AMD EPYC, Intel Xeon).", "HSE06 single point, 4 runs (168 atoms): 528 to 928 s each on 16 vCPUs (AMD EPYC, Intel Xeon)."]}